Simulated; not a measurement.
{"material": "amorphous Al₇₉Y₂₁ oxide", "nominal_atomic_percent": {"Al": 31.6, "O": 60.0, "Y": 8.4}, "how_its_cells_were_made": "The learned potential PET-MAD-S 1.6 cooled 6 melts of about 100 atoms (starting temperature 3400 to 4100 K) at 74 to 90 K/ps, with its pressure corrected to DFT's, to 45% of their starting temperature, and then to 300 K in a few ps. VASP, in r²SCAN+rVV10 without spin, then relaxed each glass's atoms and volume at 0 K. Springs kept the hot anions from pairing. So fast a quench leaves more disorder than a real glass has, and the composition may really crystallise or unmix.", "cell": "Number 5 of 6. One cell's values scatter about the glass's.", "atoms_in_the_cell": {"Al": 32, "O": 60, "Y": 8}, "structure": {"method": "A learned potential's quench, last relaxed in r²SCAN+rVV10 by our DFT code.", "cubic_cell_side_angstrom": 10.404, "positions_angstrom": {"Al": [[9.9, 10.05, 5.63], [2.74, 3.09, 7.42], [8.05, 1.99, 5.93], [10.12, 3.53, 8.15], [7.08, 8.75, 7.66], [4.48, 8.21, 8.69], [2.42, 0.67, 6.11], [6.18, 6.5, 10.19], [1.1, 0.9, 8.74], [5.28, 9.33, 1.13], [6.58, 2.11, 0.41], [8.28, 0.14, 1.42], [0.85, 1.81, 3.93], [0.27, 2.97, 1.0], [2.75, 9.73, 3.3], [2.48, 8.56, 10.39], [8.2, 1.13, 8.7], [10.35, 8.77, 8.34], [5.02, 1.93, 5.05], [0.72, 0.17, 0.97], [7.29, 5.92, 2.53], [1.8, 8.29, 5.5], [1.58, 4.77, 3.41], [8.95, 4.98, 0.26], [1.34, 5.72, 0.55], [9.19, 6.28, 7.85], [4.85, 9.09, 5.65], [5.22, 3.94, 2.46], [1.95, 6.18, 8.02], [3.84, 4.31, 9.84], [8.13, 2.97, 2.92], [3.57, 5.76, 5.72]], "O": [[0.75, 0.89, 5.45], [5.3, 5.18, 9.44], [4.07, 3.8, 1.12], [10.16, 3.79, 9.87], [6.39, 2.58, 6.0], [6.67, 8.47, 5.93], [0.38, 1.59, 2.23], [5.18, 0.99, 0.66], [8.31, 0.29, 5.92], [9.55, 9.26, 4.14], [8.65, 2.59, 7.57], [8.97, 2.65, 4.59], [1.1, 2.51, 7.81], [0.52, 8.94, 6.56], [8.06, 5.74, 6.47], [4.51, 7.46, 4.88], [4.73, 9.31, 7.39], [7.81, 4.68, 3.69], [3.04, 9.61, 5.34], [9.17, 3.68, 1.65], [2.74, 4.76, 7.04], [7.91, 1.16, 2.82], [0.4, 7.0, 8.5], [2.96, 7.47, 8.91], [2.26, 5.12, 9.58], [2.19, 7.18, 1.14], [4.35, 9.28, 2.68], [9.73, 9.6, 1.32], [5.45, 0.21, 4.91], [4.66, 2.66, 3.49], [9.82, 0.27, 8.4], [3.55, 2.07, 6.13], [7.81, 7.36, 3.36], [5.18, 5.22, 6.28], [1.09, 9.47, 9.67], [1.77, 8.29, 3.71], [8.7, 8.09, 7.96], [4.14, 9.39, 10.03], [2.37, 6.95, 6.37], [2.54, 0.44, 7.86], [3.09, 5.36, 4.01], [10.09, 6.22, 0.83], [1.07, 3.46, 4.39], [6.66, 3.23, 1.75], [1.23, 1.62, 10.4], [6.95, 9.46, 1.6], [1.48, 4.25, 1.68], [10.36, 4.95, 7.19], [2.49, 1.05, 3.62], [3.76, 2.85, 8.85], [2.25, 9.91, 1.5], [8.25, 5.27, 8.99], [6.47, 2.43, 9.09], [6.94, 10.36, 8.37], [5.21, 7.47, 0.91], [7.45, 5.86, 0.84], [5.58, 5.59, 2.93], [6.15, 7.61, 8.77], [0.32, 5.95, 3.75], [8.18, 1.3, 0.1]], "Y": [[6.54, 6.4, 5.12], [4.8, 0.83, 8.66], [10.13, 7.74, 2.65], [7.36, 9.63, 4.0], [3.89, 7.05, 2.72], [3.36, 1.77, 1.72], [9.61, 4.71, 5.09], [6.57, 4.26, 7.76]]}}, "density": {"method": "The volume that VASP's r²SCAN+rVV10 gave after the learned potential's quench.", "known_error": "It was 4% from the measured density (root mean square) in 45 oxide glasses and dense films.", "g_per_cm3": 3.74}, "thermal_conductivity": {"method": "Calculated by the harmonic theory of Allen and Feldman, in r²SCAN+rVV10 without spin, by our plane-wave PAW DFT code. That relaxed the cell's atoms again at its volume, to 0.003 eV/Å, and found its force constants by perturbation theory, at 500 eV and Γ. They were interpolated to 4×4×4 wavevectors, with the long-ranged forces of the Born charges. A mode's diffusivity sums its couplings to the others by the heat flux, and we gave that sum's delta function a Gaussian's standard deviation of 1.4 meV, which is four spacings of the lower half of the modes. The modes have Bose–Einstein statistics, and the structure is frozen at every temperature. Anharmonicity, the long free paths of sound waves, any electrons' heat and a film's interfaces are left out.", "known_error": "It usually reads low, and it failed its check on films. For about 55 bulk oxide glasses at room temperature, it gave a median 0.8 of the measured value, and 0.65 to 1.1 for eight in ten. About a quarter of those were measured as diffusivities, which we multiplied by our own heat capacities. For 19 oxide and nitride films the median was 0.8 too, but that range was 0.5 to 1.6, and it predicted the changes between one laboratory's films no better than assuming none. In–Zn and In–Ga–Zn oxides read 0.45 to 0.75, and no oxide of Hf or Zr could be checked. Other temperatures are nearly unchecked, and the cold values can be much lower still, as Si₃N₄'s was at 100 K.", "at_300_k_w_per_m_k": 1.31, "along_x_y_and_z_at_300_k_w_per_m_k": [1.34, 1.32, 1.28], "by_temperature_w_per_m_k": {"100 K": 0.536, "150 K": 0.823, "200 K": 1.04, "250 K": 1.2, "300 K": 1.31, "400 K": 1.46, "500 K": 1.55, "600 K": 1.6}}, "dielectric_response": {"method": "Perturbation theory in r²SCAN+rVV10 by our DFT code, on a shifted 2×2×2 mesh, with the ions' part from the harmonic modes at Γ. One soft mode can dominate that part in a cell.", "known_error": "These weren't themselves checked against measurements. In 356 oxide cells both constants were a median 2% above those of a method in VASP, whose static constant erred by about 25% against measured oxides. That one was 1.6 to 1.8 times too high for five of nine films with much La or Zr, and only 0.4 to 0.6 of the four highest measured constants, those of Nb₂O₅, SrTa₂O₆, LaLuO₃ and a bismuth borate.", "electronic_dielectric_constant": 3.1, "static_dielectric_constant": 10.9, "mean_born_charges_e": {"Al": 2.77, "O": -1.96, "Y": 3.6}}, "run_times": ["r²SCAN+rVV10 relaxation, perturbation theory with a field and Allen–Feldman sums in our DFT code (100 atoms): 358 s on 16 vCPUs (AMD EPYC)."]}